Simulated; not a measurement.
{"formula": "Y2O2Te", "space_group": "I4/mmm", "property": "point defect", "of": {"defect": "interstitial Te"}, "method": {"name": "r²SCAN supercell at one k-point, searched from several starting structures in PBEsol, corrected for its size, and set against HSE06's band edges", "program": "VASP 6.6.1, with our DFT code for the band edges and the permittivity, and pydefect 0.10.1 for the correction"}, "notes": ["Charges from 0 to −2 were calculated, in a supercell of 60 atoms whose images lie 11.1 Å apart. There, at one mean-value k-point, away from Γ, VASP relaxed eleven defect structures with PBEsol, and then, with r²SCAN, the best at each charge that the defect held. A relaxation stops, often at its first step in the second functional, once it is predicted to gain under 4 meV more in the first or 8 meV in the second, and that gain is counted. One that runs out of steps may have up to 50 meV left. The size correction (after Kumagai and Oba) uses a static permittivity of 14 to 28 by axis.", "O₂ is taken as no richer than at 1000 K and 1 bar, and all else is at 0 K.", "Only its likeliest places were calculated, so a lower one may have been missed. Only the nearest neighbours are listed, so longer bonds may be left out.", "The remaining notes are on the crystal's structure and ground state.", "The gap in r²SCAN is typically 20 to 30% too narrow, by our tests."], "structure": {"cell": {"a": 3.924, "c": 12.464}, "sites": [["Y", "4e", 0, 0, 0.3367], ["O", "4d", 0, 0.5, 0.25], ["Te", "2a", 0, 0, 0]], "relaxed_in": "r²SCAN", "starting_structure": "a calculated one from the Materials Project"}, "values": {"host_band_gap_eV": 1.65, "stable_charges": [0], "further_charges_may_be_stable": true, "transition_levels": [], "formation_energy_with_fermi_level_at_valence_band_top_eV": {"0": 1.91}, "formation_energy_with_fermi_level_in_mid_gap_eV": 1.91, "growth_for_these_energies": {"favours_the_defect": "most", "chemical_potentials_from_elements_at_0_K_eV": {"Te": 0.0}, "in_equilibrium_with": ["elemental Te"]}, "opposite_growth": {"chemical_potentials_from_elements_at_0_K_eV": {"Te": -3.37}, "in_equilibrium_with": ["elemental Y", "solid Y₂O₃ from the Materials Project"], "adds_to_formation_energy_eV": 3.37}}, "ground_state": {"method": "r²SCAN", "program": "our DFT code", "energy_above_hull_meV_per_atom": 0, "magnetic_order": "none"}, "notes_on_the_results": {"notes": ["Aligned by the mean electrostatic potential, HSE06's valence-band top lies 0.23 eV below r²SCAN's, and its conduction-band bottom 0.01 eV below r²SCAN's, whose gap is 1.43 eV with the supercell's settings. These values leave out spin–orbit coupling, which narrows the ground state's gap by 0.02 eV. Unless it is said below, a deep level stays put while those edges move, so its depth changes by that edge's shift.", "The defect is neutral at every Fermi level, with no level in the gap.", "At a charge of 0, it has 2 Te at 2.79 to 2.97 Å, 4 Y at 3.00 Å and 2 O at 3.23 Å, and one Te atom has moved 1.1 Å away from it.", "No run was made at a positive charge, since the search stops where PBEsol shows no level of the defect's own for more holes, so such a state isn't ruled out."], "on_the_method": {"known_error": "This sort of defect wasn't checked systematically, but donors' levels deeper than 0.1 eV were 0.4 eV from measured ones on average, and anion vacancies' 0.6 eV; formation energies were 0.5 eV off for Schottky and Frenkel pairs, nearly all in halides, and a like calculation of neutral oxygen vacancies was 0.8 eV off."}}, "run_times": {"this_property": ["Our DFT code, r²SCAN single point (5 atoms, 100 k-points): 4 s on 4 vCPUs (AMD EPYC).", "Our DFT code, HSE06 single point with band energies (5 atoms, 147 k-points, bands at 4 k-points): 6.1 min on 16 vCPUs (AMD EPYC).", "Our DFT code, r²SCAN single point with band energies (5 atoms, 243 k-points, bands at 4 k-points): 5 s on 4 vCPUs (AMD EPYC).", "Our DFT code, r²SCAN DFPT Γ-point phonons, permittivity and Born charges with their ground state (5 atoms, 147 k-points, further k-points of its own for the field's response): 34 s on 4 vCPUs (AMD EPYC).", "pydefect, finite-size charge corrections, 3 runs: 2 to 4 s each on 4 vCPUs (AMD EPYC), summing to 8 s.", "Its runs, timed or not, include those on the perfect crystal, and any on an element, but not those behind its hull of competing phases."]}}